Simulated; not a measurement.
{"formula": "MgCdSe2", "space_group": "R3m", "property": "point defect", "of": {"defect": "Mg on Cd's site"}, "method": {"name": "r²SCAN+rVV10 supercell at one k-point, searched from several starting structures in PBEsol, corrected for its size, and set against HSE06's band edges", "program": "VASP 6.6.1, with our DFT code for the band edges and the permittivity, and pydefect 0.10.1 for the correction"}, "notes": ["Charges from +2 to −2 were calculated, in a supercell of 48 atoms whose images lie 11.3 Å apart. There, at one mean-value k-point, away from Γ, VASP relaxed 17 defect structures with PBEsol, and then, with r²SCAN+rVV10, the best at each charge that the defect held. A relaxation stops, often at its first step in the second functional, once it is predicted to gain under 4 meV more in the first or 8 meV in the second, and that gain is counted. One that runs out of steps may have up to 50 meV left. The size correction (after Kumagai and Oba) uses a static permittivity of 7.9 to 8.1 by axis.", "An electron that might trap itself beside it wasn't sought. Only the nearest neighbours are listed, so longer bonds may be left out.", "The remaining notes are on the crystal's structure and ground state.", "The gap in r²SCAN+rVV10 is typically 20 to 30% too narrow, by our tests."], "caution": "Some of these results are doubtful; see the notes after them.", "values": {"host_band_gap_eV": 2.31, "stable_charges": [0], "transition_levels": [], "formation_energy_with_fermi_level_at_valence_band_top_eV": {"+2": 0.97, "0": 0.01}, "formation_energy_with_fermi_level_in_mid_gap_eV": 0.01, "growth_for_these_energies": {"favours_the_defect": "most", "chemical_potentials_from_elements_at_0_K_eV": {"Mg": -1.49, "Cd": 0.0}, "in_equilibrium_with": ["the phases into which the crystal would decompose, in its place", "solid CdSe from the Materials Project", "solid MgSe from the Materials Project"]}}, "structure": {"cell": {"a": 4.256, "c": 20.802}, "sites": [["Mg", "3a", 0, 0, 0], ["Cd", "3a", 0, 0, 0.4979], ["Se", "3a", 0, 0, 0.3709], ["Se", "3a", 0, 0, 0.8768]], "relaxed_in": "r²SCAN+rVV10", "starting_structure": "a calculated one from the Alexandria database"}, "ground_state": {"method": "r²SCAN+rVV10", "program": "our DFT code", "energy_above_hull_meV_per_atom": 15, "magnetic_order": "none"}, "notes_on_the_results": {"notes": ["Aligned by the mean electrostatic potential, HSE06's valence-band top lies 0.30 eV below r²SCAN+rVV10's, and its conduction-band bottom 0.18 eV above r²SCAN+rVV10's, whose gap is 1.83 eV with the supercell's settings. Unless it is said below, a deep level stays put while those edges move, so its depth changes by that edge's shift.", "The defect is neutral at every Fermi level, with no level in the gap. No positive state was found to be stable in the gap (though the crossing (+2/0) lies only 0.48 eV inside the valence band).", "At a charge of 0, it has 4 Se at 2.58 Å, where Cd had 4 Se at 2.64 Å.", "These energies put the crystal 15 meV per atom above its competing phases of other formulas, which is within the functional's error, so it is taken as level with them, which narrows the chemical potentials' range or fixes them.", "Another form of this crystal is 1 meV per atom lower, so this one may be unstable to a distortion that this supercell can't hold."], "on_the_method": {"known_error": "This sort of defect wasn't checked systematically, but donors' levels deeper than 0.1 eV were 0.4 eV from measured ones on average, and anion vacancies' 0.6 eV; formation energies were 0.5 eV off for Schottky and Frenkel pairs, nearly all in halides, and a like calculation of neutral oxygen vacancies was 0.8 eV off."}}, "run_times": {"this_property": ["Our DFT code, r²SCAN single point, 2 runs (4 atoms): 6 s (108 k-points) and 9 s (392 k-points) on 4 vCPUs (AMD EPYC).", "Our DFT code, r²SCAN single point with band energies, 3 runs (4 atoms): from 6 s (108 k-points, bands at 3 k-points) to 9 s (108 k-points, bands at 68 k-points) on 4 vCPUs, summing to 21 s.", "Our DFT code, HSE06 single point (4 atoms, 108 k-points): 11 s on 16 vCPUs (Intel Xeon).", "Our DFT code, r²SCAN DFPT Γ-point phonons, permittivity and Born charges with their ground state (4 atoms, 196 k-points, further k-points of its own for the field's response): 69 s on 4 vCPUs (Intel Xeon).", "pydefect, finite-size charge corrections, 14 runs: 1 to 2 s each on 4 vCPUs (AMD EPYC), summing to 19 s.", "Its runs, timed or not, include those on the perfect crystal, and any on an element, but not those behind its hull of competing phases."]}}